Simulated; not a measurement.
{"formula": "La2Fe2Al", "space_group": "P4/mbm", "property": "plasma frequency and Fermi velocity", "method": {"name": "r²SCAN", "program": "The DFT code and BoltzTraP2 26.3.1", "known_error": "In our tests on 28 metals, its plasma frequencies missed the measured ones by 13% in the median and were mostly too high, most of all in the magnets Fe and FeSn, at 1.7 and 2.6 times the measured."}, "notes": ["BoltzTraP2 interpolated the bands from 1500 irreducible k-points. The sums over the Fermi surface are at 300 K, without spin–orbit coupling. The plasma frequency is Drude's, unscreened. All electrons are taken to have one mean free path λ, which isn't calculated. Correlations that make electrons heavier are left out.", "These are the figures of the magnetic order that is given, and can change much with that order.", "The remaining notes are on the crystal's structure and ground state.", "r²SCAN puts the magnetic metals Cr, Fe and Co too low in energy beside many of their compounds, so one that has been made can seem unstable, most of all where that element is among its competing phases.", "r²SCAN can give a metal moments that are too large, or that the real one lacks, and can choose the wrong order."], "caution": "The crystal's structure or ground state is in some doubt; see the notes after the results.", "values": {"plasma_frequency_eV": 3.52, "rms_fermi_velocity_1e5_m_per_s": 3.82, "resistivity_times_mean_free_path_1e-16_ohm_m2": 15.9, "lowest_plasma_frequency_eV": 3.21, "highest_plasma_frequency_eV": 4.06, "resistivity_times_mean_free_path_along_best_axis_1e-16_ohm_m2": 11.8, "resistivity_times_mean_free_path_along_worst_axis_1e-16_ohm_m2": 19.4, "spin_polarisation_of_current_percent": 23}, "structure": {"cell": {"a": 7.092, "c": 4.457}, "sites": [["La", "4g", 0.1857, 0.6857, 0], ["Fe", "4h", 0.383, 0.883, 0.5], ["Al", "2b", 0, 0, 0.5]], "relaxed_in": "r²SCAN", "starting_structure": "a guess, made by putting other elements into a known structure and scaling its cell"}, "ground_state": {"method": "r²SCAN", "program": "dft", "energy_above_hull_meV_per_atom": 235, "magnetic_order": "ferromagnetic", "kind_of_order_is_decided_in_this_method": false}, "notes_on_the_results": {"notes": ["The plasma frequency is 3.21 eV in the ab plane and 4.06 along c, with a root mean square of 3.52.", "The resistivity times λ is 19.4 × 10⁻¹⁶ Ω m² in the ab plane and 11.8 along c, with a harmonic mean of 15.9.", "The mean plasma frequency is 2.75 eV for the majority spin and 2.19 eV for the minority spin, which add in squares. In these sums the two spins have 0.35 and 0.38 states per eV and atom, with root-mean-square velocities of 4.31 and 3.30 × 10⁵ m/s. With one relaxation time, the current's spin polarisation is 23%, in favour of the majority spin.", "The remaining notes are on the crystal's structure and ground state.", "The crystal's relaxation moved far from the starting structure.", "The magnetic order is undecided, since the lowest states are too close to rank with confidence."]}, "run_times": {"this_property": ["r²SCAN single point with band energies, 11 runs (10 atoms, 384 k-points, spin-polarised): from 21 s (bands at 500 k-points) to 72 s (bands at 320 k-points) on 16 vCPUs, summing to 6.7 min.", "BoltzTraP2, band interpolation and Boltzmann transport, 5 runs (10 atoms, 17 bands): from 5 s (48 irreducible k-points) to 26 s (1,500 irreducible k-points) on 4 vCPUs (AMD EPYC), summing to 53 s.", "Together these used 1.9 vCPU-hours."]}}